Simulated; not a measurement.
{"formula": "In3Se4", "space_group": "R-3m", "property": "phonon-limited electrical resistivity", "method": {"name": "Harmonic phonons and their coupling to the electrons by linear response in r²SCAN, without spin–orbit coupling, and then the Boltzmann equation, whose result our own script scales to the converged plasma energy", "program": "dft", "known_error": "In our tests it gave 0.35 to 1.6 times the measured resistivities of 37 compounds, and typically 0.85 times."}, "notes": ["The mesh of phonons stands for a supercell 21 Å wide. The electrons' smearing of 0.4 eV, with which the phonons were calculated, can hide a weak charge-density wave. For the sums over the Fermi surface, the phonons and their coupling were interpolated onto a much denser mesh.", "The resistivity that is given without an axis is the inverse of the conductivity's mean over directions, the mean free path is a mean too, and the plasma energy a root mean square.", "In our tests on 20 superconductors, λ in r²SCAN was typically 1.5 times the value inferred from experiment."], "values": {"resistivity_300K_microohm_cm": 100, "resistivity_by_axis_300K_microohm_cm": {"a": 71, "c": 520}, "resistivity_rise_300K_percent_per_K": 0.34, "resistivity_77K_microohm_cm": 23, "resistivity_of_8nm_wire_along_best_of_three_axes_300K_microohm_cm": 94, "current_weighted_mean_free_path_300K_nm": 5.1, "drude_lifetime_300K_fs": 4.5, "electronic_thermal_conductivity_by_wiedemann_franz_300K_W_per_m_K": 7.4, "plasma_energy_eV": 3.3, "plasma_energy_by_axis_eV": {"a": 4.0, "c": 1.0}, "root_mean_square_fermi_speed_1e6_m_per_s": 0.89, "states_of_both_spins_at_fermi_level_per_eV_per_atom": 0.14, "electron_phonon_coupling_lambda": 0.72, "transport_electron_phonon_coupling": 0.96, "phonon_energy_below_which_half_of_the_transport_coupling_lies_meV": 6.2, "phonon_energy_below_which_half_of_the_resistivity_at_77K_lies_meV": 6.0}, "structure": {"cell": {"a": 3.997, "c": 38.232}, "sites": [["In", "3a", 0, 0, 0], ["In", "6c", 0, 0, 0.4264], ["Se", "6c", 0, 0, 0.1271], ["Se", "6c", 0, 0, 0.2906]], "relaxed_in": "r²SCAN+rVV10", "starting_structure": "a calculated one from the Materials Cloud three-dimensional crystals database, as copied in the data set Massive Atomic Diversity"}, "ground_state": {"method": "r²SCAN+rVV10", "program": "dft", "energy_above_hull_meV_per_atom": 11, "magnetic_order": "none"}, "notes_on_the_results": {"notes": ["The values aren't for the structure given, but for the one to which it relaxes again in r²SCAN without dispersion forces, where its volume is 3.7% larger, its cell's proportions change by 2% and its atoms move by up to 0.11 Å.", "In μΩ cm, the resistivity is 1207 times the transport coupling, λ_tr, over the square of the plasma energy in eV, times 0.99 for how fully 300 K excites the phonons, and times 0.95 for the rest: the current favours the states that scatter least, and the bands change within kT of the Fermi level. The rise with temperature and the value at 77 K are by Ziman's formula, which at 77 K lay 10 to 80% above the full Boltzmann equation in our tests.", "The wire is a square one along a, the best of three directions at right angles, whose walls scatter every electron diffusely. Wires in other directions may differ: in our two tests on cubic metals, they gave up to 7% more in NiAl, and about twice as much in ReO₃.", "The mean free path isn't scaled to the converged plasma energy, and its convergence with the mesh for the Fermi surface wasn't checked. With an eighth of the points on the mesh for the Fermi surface, the resistivity comes out 1% lower, and changes by up to 4% along single directions, and the wire's differs by under 1%. The full mesh's density of states is within 3% of the converged one. There were 2 runs, in which the phonons' mesh, the k-points and the Fermi surface's mesh stood for supercells of the following widths. At 16, 32 and 96 Å, some phonons came out imaginary between the calculated wavevectors. The run at 21, 42 and 125 Å gave this result. Since another run had very soft or imaginary phonons, the crystal may be nearly unstable, and the result is rougher than usual. At q = (0, 0, 1.5) and q = (0.5, 0, 0.5) in the reciprocal axes of the cell that is given, where a distortion would double the primitive cell, the phonons are merely interpolated, so an instability there could be missed. Plainly interpolated, some phonons would be imaginary, and only their correction on a finer mesh of k-points makes them real, so λ is rougher than usual."]}, "run_times": {"this_property": ["r²SCAN single point (7 atoms, 64 k-points): 5 s on 4 vCPUs (AMD EPYC).", "r²SCAN relaxation (7 atoms, 256 k-points, 6 steps): 15 s on 4 vCPUs (AMD EPYC).", "r²SCAN relaxation (7 atoms, 432 k-points, 5 steps): 11 s on 16 vCPUs (AMD EPYC).", "r²SCAN DFPT electron–phonon coupling with its ground state, Boltzmann resistivity and Eliashberg equations, stopped early after an imaginary phonon (7 atoms, 128 k-points, 16-point q-mesh): 60 min on 60 vCPUs (Intel Xeon).", "r²SCAN DFPT electron–phonon coupling with its ground state, Boltzmann resistivity and Eliashberg equations (7 atoms, 392 k-points, 49-point q-mesh, 10,584-point fine k- and q-mesh): 5.8 h on 60 vCPUs (Intel Xeon).", "Together these used 405 vCPU-hours."]}}